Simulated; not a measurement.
{"formula": "MnZn3Ga", "space_group": "C2/c", "property": "relaxed structure and formation energy", "method": {"name": "r²SCAN", "program": "dft", "known_error": "On magnetic metals in our tests, it missed measured formation enthalpies by 0.08 eV per atom and volumes by 2% on average. Its competing phases and elements may have used any of our builds. Put on one zero, their energies agreed within 0.13 meV per atom in nine of ten, but about one magnetic run in fifty ended in another state."}, "notes": ["A learned potential took the relaxation's first steps, and DFT finished it. No distortion of lower symmetry was looked for, except any that an order of spins or orbitals brings, so the crystal may be unstable against one.", "The hull is built from a list of measured and predicted phases of these elements, in the same method. Most of those were relaxed by a learned potential and then loosely by DFT, which in a few left the potential's cell as it was.", "In our tests the cohesive energies of 22 transition metals missed by 0.4 eV per atom on average, and a compound carries its elements' errors in proportion.", "The states at the Fermi level are averaged over about 0.1 eV.", "A label such as Zn1 counts that element's sites, in the structure's order.", "The formation energy is relative to antiferromagnetic δ-Mn (lower in r²SCAN than its usual form), hcp Zn and α-Ga.", "Our list of phases has no other structure of this formula, so none was compared.", "r²SCAN can give a metal moments that are too large, or that the real one lacks, and can choose the wrong order."], "values": {"formation_energy_eV_per_atom": -0.027, "energy_above_hull_meV_per_atom": 75, "cohesive_energy_eV_per_atom": 2.12, "band_gap_eV": 0.0, "states_at_fermi_level_per_eV_per_atom": 0.37, "unenhanced_sommerfeld_coefficient_mJ_per_K2_per_mol_of_atoms": 0.87, "density_g_per_cm3": 7.35, "volume_Å3_per_atom": 14.5, "magnetic_order": "antiferromagnetic", "kind_of_order_is_decided_in_this_method": true, "net_moment_μB_per_formula_unit": 0.0, "dimensions_of_bonding": 3, "is_polar": false, "nearest_neighbours_Å": {"Zn–Zn": 2.6, "Mn–Ga": 2.61}, "neighbours": {"Mn": "3 Ga (1 at 2.61 and 2 at 2.67 Å), 8 Zn at 2.68 to 2.81 Å and 1 Mn at 2.77 Å [cuboctahedron]", "Zn1": "7 Zn at 2.67 to 2.85 Å, 3 Ga (1 at 2.69 and 2 at 2.75 Å) and 2 Mn at 2.76 and 2.78 Å [cuboctahedron]", "Zn2": "7 Zn at 2.60 to 2.80 Å, 2 Mn at 2.68 and 2.79 Å and 3 Ga (1 at 2.76, 1 at 2.85 and 1 at 2.92 Å) [cuboctahedron]", "Zn3": "5 Zn at 2.60 to 2.78 Å, 4 Mn at 2.72 to 2.81 Å and 3 Ga (1 at 2.74 and 2 at 2.77 Å) [cuboctahedron]", "Ga1": "2 Mn at 2.67 Å and 10 Zn at 2.69 to 2.85 Å [cuboctahedron]", "Ga2": "4 Mn (2 at 2.61 and 2 at 2.67 Å) and 8 Zn at 2.75 to 2.92 Å [cuboctahedron]"}, "shortest_distances_of_other_pairs_Å": {"Ga–Ga": 3.78}, "lowest_mixture_of_other_formulas": [{"formula": "MnZn2Ga", "space_group": "P4/mmm", "share_of_atoms": 0.8, "formation_energy_eV_per_atom": -0.127, "structure_is_from": "Alexandria"}, {"formula": "Zn", "share_of_atoms": 0.2}], "energy_above_that_mixture_meV_per_atom": 75}, "structure": {"cell": {"a": 11.979, "b": 7.876, "c": 8.262, "beta": 131.94}, "sites": [["Mn", "8f", 0.0979, 0.1276, 0.1417], ["Zn", "8f", 0.1013, 0.3731, 0.6546], ["Zn", "8f", 0.2034, 0.3789, 0.0567], ["Zn", "8f", 0.2047, 0.1278, 0.5561], ["Ga", "4e", 0, 0.367, 0.25], ["Ga", "4e", 0, 0.8876, 0.25]], "relaxed_in": "r²SCAN", "before_relaxation": {"source": "a calculated one from the Alexandria database", "space_group": "C2/c", "cell": {"a": 12.05, "b": 7.888, "c": 8.346, "beta": 132.73}, "sites": [["Mn", "8f", 0.0941, 0.1259, 0.1371], ["Zn", "8f", 0.105, 0.369, 0.6576], ["Zn", "8f", 0.1996, 0.3782, 0.0555], ["Zn", "8f", 0.2048, 0.1243, 0.5544], ["Ga", "4e", 0, 0.3602, 0.25], ["Ga", "4e", 0, 0.8939, 0.25]]}}, "run_times": {"relaxation_and_ground_state": ["The learned potential PET-OMat, first guess at the structure, which DFT may not use (20 atoms): 11 s on 4 vCPUs (Intel Xeon).", "r²SCAN single point (20 atoms, 32 k-points, spin-polarised): 31 s on 4 vCPUs (Intel Xeon).", "r²SCAN single point, 13 runs (spin-polarised): from 16 s (20 atoms, 108 k-points, light settings) to 1.7 min (40 atoms, 160 k-points) on 16 vCPUs (Intel Xeon), summing to 8.6 min.", "r²SCAN relaxation, 4 runs (spin-polarised): from 55 s (20 atoms, 320 k-points, 5 steps) to 1.9 min (20 atoms, 144 k-points, 7 steps) on 16 vCPUs, summing to 6.0 min.", "r²SCAN single point with band energies (40 atoms, 160 k-points, bands at 133 k-points, spin-polarised): 4.8 min on 16 vCPUs (Intel Xeon).", "Together these used 5.2 vCPU-hours."]}}